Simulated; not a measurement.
{"formula": "Sr8Sb5I", "space_group": "I-4", "property": "refractive index and optical absorption", "method": {"name": "r²SCAN+rVV10 by independent particles, moved to HSE06's gap, without excitons, local fields, phonons or spin–orbit coupling", "program": "dft", "known_error": "In our tests on 54 crystals with direct gaps over 1.2 eV, it missed the refractive index measured below the gap by 3% on average, while Abbe numbers were about a quarter too high, and absorption near the edge was often only half the measured."}, "notes": ["If p, d or f levels of Sb and I form a band edge, spin–orbit coupling mixes them, which can brighten a weak or forbidden transition, though not one that parity forbids.", "The onsets share the error of HSE06's gap. In our tests on 150 semiconductors to which it gave 1 to 4 eV, HSE06 missed the measured gap by 0.3 eV on average, and was up to about 1 eV too narrow in ionic ones.", "The remaining notes are on the crystal's structure and ground state.", "The gap in r²SCAN+rVV10 is typically 20 to 30% too narrow, by our tests.", "With spin–orbit coupling a gap in r²SCAN+rVV10 is usually too narrow, so it needn't be nearer the real one than the gap without."], "caution": "Some of these results are doubtful; see the notes after them.", "values": {"refractive_index_at_long_wavelengths": 2.89, "electronic_permittivity": 8.33, "refractive_index_at_589_nm": 3.95, "refractive_index_at_589_nm_by_polarisation": {"across c": 3.92, "along c": 4.01}, "birefringence_at_long_wavelengths": 0.035, "birefringence_at_589_nm": 0.091, "abbe_number": null, "onset_of_direct_absorption_at_1_per_μm_eV": 1.94, "onset_above_band_gap_eV": 0.14, "onset_of_direct_absorption_at_10_per_μm_eV": 2.19, "direct_absorption_at_589_nm_per_μm": 5.7, "efficiency_of_an_ideal_solar_cell_0.5_μm_thick_by_direct_absorption_percent": 22.5}, "structure": {"cell": {"a": 9.994, "c": 9.977}, "sites": [["Sr", "8g", 0.0743, 0.3146, 0.933], ["Sr", "8g", 0.075, 0.166, 0.3023], ["Sb", "2a", 0, 0, 0], ["Sb", "8g", 0.1321, 0.249, 0.6181], ["I", "2c", 0, 0.5, 0.25]], "relaxed_in": "r²SCAN+rVV10", "starting_structure": "a calculated one from the Alexandria database"}, "ground_state": {"method": "r²SCAN+rVV10", "program": "dft", "energy_above_hull_meV_per_atom": 0, "magnetic_order": "none"}, "notes_on_the_results": {"notes": ["Every transition is moved up by 0.21 eV, which makes the least direct gap 1.81 eV, as in HSE06. That is also its band gap.", "The transition across r²SCAN+rVV10's least direct gap, at Γ, is weak: its Kane energy 2|p|²/m is 0.07 eV, as a mean over polarisations (0.10 across c and 0.00 along c). That is summed over the 2 transitions within about 0.03 eV of the lowest. The first transition at that point whose mean Kane energy is 1 eV or more lies 0.14 eV higher.", "The polarisations' onsets lie close together: their spread, from where one reaches 1 per μm to where all do, is 0.03 eV.", "Up to 9 eV, the mean ε₂, smoothed by 0.1 eV, has peaks of 13 at 2.7 eV and 9.3 at 4.6 eV.", "Light of 589 nm lies above the direct gap, so the index there is the real part of a complex one, which we haven't tested and which can change fast with the wavelength. The mean index rises by 0.3026 from 656 to 486 nm, for an Abbe number of 9.8, which doesn't count, since the crystal absorbs at or near those wavelengths.", "Sunlight (AM1.5G) offers 19.4 mA/cm² above the band gap of 1.81 eV, of which a film 500 nm thick on a mirror, with no reflection at its front, absorbs 16.2. With only the radiative loss of a perfect absorber with that gap, a film's efficiency would be 22.5%.", "Spin–orbit coupling, which is left out, narrows the least direct gap by 0.19 eV, and may move the onsets by as much. The absorption at 589 nm could then be much stronger."]}, "run_times": {"this_property": ["HSE06 single point with band energies (14 atoms, 3×3×3 k-mesh, bands at 5 k-points): 57 s on 16 vCPUs (Intel Xeon).", "r²SCAN+rVV10 single point with independent-particle optics (14 atoms, 32 k-points, 211 bands, k·p interpolation between the k-points): 2.9 min on 4 vCPUs (Intel Xeon).", "r²SCAN+rVV10 single point with independent-particle optics (14 atoms, 32 k-points, 1 k-point for the optics, 69 empty bands): 90 s on 4 vCPUs (Intel Xeon).", "Together these used 33 vCPU-minutes."]}}